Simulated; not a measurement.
{"formula": "V(OH)F", "space_group": "P2_12_12_1", "property": "Bader charges", "method": {"name": "r²SCAN+U (U = 1 eV on V), with Bader's analysis of the density", "program": "our DFT code", "known_error": "In our tests on over 100 crystals, our DFT code's and VASP's mean charges of an element differed by 0.01 e in the median, and by about 0.3 e at most, in perchlorates, where our DFT code's match a calculation with all the electrons."}, "notes": ["A Bader charge is not an oxidation state: in a salt it's usually smaller, and in an alloy it also counts how the atoms share the space.", "Our own script averages the atoms' charges, and gives any maximum of the density on a bond between two like atoms of a non-metal or metalloid to those atoms.", "The remaining notes are on the crystal's structure and ground state.", "In our tests on oxides, the gap in r²SCAN with a U missed measured ones by 0.5 eV on average, and was about as often too wide as too narrow.", "r²SCAN+U can choose the wrong magnetic order, or give one to a crystal that really has none."], "structure": {"cell": {"a": 4.691, "b": 5.214, "c": 6.239}, "sites": [["V", "4a", 0.2455, 0.0049, 0.1252], ["O", "4a", 0.016, 0.3557, 0.1236], ["H", "4a", 0.1788, 0.4706, 0.1219], ["F", "4a", 0.0012, 0.3375, 0.6255]], "relaxed_in": "r²SCAN+U (U = 1 eV on V)", "starting_structure": "a calculated one from the Open Quantum Materials Database"}, "values": {"mean_charges_e": {"V": 1.57, "O": -1.34, "H": 0.6, "F": -0.83}, "mean_basin_volumes_Å3": {"V": 10.3, "O": 13.7, "H": 1.7, "F": 12.4}}, "ground_state": {"method": "r²SCAN+U", "program": "our DFT code", "energy_above_hull_meV_per_atom": 32, "magnetic_order": "antiferromagnetic"}, "run_times": {"this_property": ["Our DFT code, r²SCAN+U single point with Bader charges (32 atoms, 120 k-points, spin-polarised): 55 s on 16 vCPUs (Intel Xeon)."]}}